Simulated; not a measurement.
{"formula": "Sn(SO3)2", "space_group": "P2_1/c", "property": "point defect", "of": {"defect": "Ga on Sn's site"}, "method": {"name": "HSE06 supercell at one k-point, with the atoms held where r²SCAN left them after a search in PBEsol, and corrected for its size", "program": "VASP 6.6.1, with our DFT code for the band gap and the permittivities, and pydefect 0.10.1 for the correction", "known_error": "Only two deep acceptors' levels were checked, which were 0.06 and 0.13 eV deeper than measured; it binds localised holes less deeply than our study in r²SCAN, by up to 2 eV in the widest gaps."}, "notes": ["Charges from +1 to −1 were calculated, in a supercell of 72 atoms whose images lie 10.0 Å apart. There, at one mean-value k-point, away from Γ, VASP relaxed ten defect structures with PBEsol, and then, with r²SCAN, the best at each charge that the defect held. A relaxation stops, often at its first step in the second functional, once it is predicted to gain under 4 meV more in the first or 8 meV in the second, and that gain is counted. One that runs out of steps may have up to 50 meV left. The size correction (after Kumagai and Oba) uses a static permittivity of 5.1 to 9.1 by axis.", "Only the nearest neighbours are listed, so longer bonds may be left out.", "The remaining notes are on the crystal's structure and ground state.", "The gap in r²SCAN is typically 20 to 30% too narrow, by our tests."], "caution": "Some of these results are doubtful; see the notes after them.", "values": {"host_band_gap_eV": 4.38, "stable_charges": [0, -1], "further_charges_may_be_stable": true, "transition_levels": [{"charges": "0/-1", "above_valence_band_eV": 1.11, "below_conduction_band_eV": 3.27}]}, "structure": {"cell": {"a": 4.734, "b": 8.421, "c": 7.083, "beta": 114}, "sites": [["Sn", "2a", 0, 0, 0], ["S", "4e", 0.3432, 0.1589, 0.7092], ["O", "4e", 0.0859, 0.0769, 0.7522], ["O", "4e", 0.2746, 0.1619, 0.2107], ["O", "4e", 0.3693, 0.6511, 0.581]], "relaxed_in": "r²SCAN", "starting_structure": "a guess, made by putting other elements into another crystal's structure, and relaxing or resizing it with learned potentials"}, "ground_state": {"method": "r²SCAN", "program": "our DFT code", "energy_above_hull_meV_per_atom": 53, "magnetic_order": "none"}, "notes_on_the_results": {"notes": ["VASP then ran HSE06 on two of the defect's structures and on the perfect cell, with the atoms held. Those are the states that were stable in r²SCAN or might become so, and the hybrid hasn't tested any other charge. The valence-band top is the perfect cell's highest level, moved by r²SCAN's step from its k-point to the true top, and the gap of 4.4 eV is HSE06's by our DFT code. These values leave out spin–orbit coupling, which hardly changes the ground state's gap.", "As the Fermi level rises through the gap, the defect's charge goes from 0 to −1. (0/−1) lies 1.11 eV above the valence-band top and 3.27 eV below the conduction-band bottom. No positive state was found to be stable in the gap (but no starting structure put a second hole into the first one's distortion).", "Counting from the valence-band top, the study from r²SCAN's energies, in the same gap, has (0/−1) at 1.91 eV. That study's energy at a charge of 0 isn't plain r²SCAN's, whose self-interaction tends to spread a carrier. The trapped hole's energy is taken from its orbital, as calculated in the same structure without that carrier.", "At a charge of −1, it has 6 O at 1.98 Å, where Sn had 6 O at 2.05 Å. At a charge of 0, with one unpaired electron and 94% of the atoms' spin on one S and three O, it has 6 O at 1.92 to 2.20 Å, where Sn had 6 O at 2.05 Å.", "With self-interaction taken out, the study in r²SCAN traps a hole 1.91 eV from the valence-band top, at a charge of 0. Methods can differ by half an eV or more on such a carrier, even on one structure.", "HSE06 often makes so wide a gap too narrow, by a few tenths of an eV or, in the widest, by over 2 eV, so levels may lie further from one edge or both than is given, and one just inside the true gap may be missed."]}, "run_times": {"this_property": ["Our DFT code, r²SCAN single point (18 atoms, 40 k-points): 17 s on 4 vCPUs (Intel Xeon).", "Our DFT code, HSE06 single point with band energies (18 atoms, 24 k-points, bands at 2 k-points): 40 s on 16 vCPUs (AMD EPYC).", "Our DFT code, r²SCAN single point with band energies (18 atoms, 72 k-points, bands at 4 k-points): 32 s on 4 vCPUs (Intel Xeon).", "Our DFT code, r²SCAN DFPT Γ-point phonons, permittivity and Born charges with their ground state (18 atoms, 40 k-points, further k-points of its own for the field's response): 29 s on 16 vCPUs (AMD EPYC).", "pydefect, finite-size charge corrections, 17 runs: 2 to 4 s each on 4 vCPUs (AMD EPYC), summing to 51 s.", "Its runs, timed or not, include those on the perfect crystal, and the semilocal search for the defect's structures."]}}